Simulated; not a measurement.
{"formula": "K2Sn2S5", "space_group": "C2/c", "property": "the gap and the moments in a hybrid functional", "method": {"name": "a hybrid functional, starting from the crystal as relaxed in r²SCAN+rVV10", "program": "dft", "settings": {"hybrid": "PBE0"}, "run_in": "PBE0", "as_run": ["The DFT code calculated the crystal as relaxed in r²SCAN+rVV10, with no atom moved, in PBE0, which has 25% exact exchange at every range, with the rest of exchange and correlation from PBE."], "in_general": "Bands and any moments are made self-consistent in the hybrid from the ground state's magnetic order, with atoms held and without spin–orbit coupling. The less a crystal screens, the more exact exchange it needs. In our tests against 125 nonmagnetic solids' measured gaps, HSE06 was mostly nearer where PBE0 gave under 5 eV, which averaged 0.5 too wide. PBE0 was nearer above. Beyond 6.5 eV both fell short. The DFT code gives the levels and the moments, and our own scripts find the band edges among them."}, "notes": ["The DFT code calculated the crystal as relaxed in r²SCAN+rVV10, with no atom moved, in PBE0, which has 25% exact exchange at every range, with the rest of exchange and correlation from PBE."], "structure": {"cell": {"a": 11.04, "b": 7.705, "c": 11.628, "beta": 108.19}, "sites": [["K", "8f", 0.2219, 0.1653, 0.3177], ["Sn", "8f", 0.0934, 0.3419, 0.9416], ["S", "4e", 0, 0.8236, 0.25], ["S", "8f", 0.02, 0.3677, 0.1191], ["S", "8f", 0.1965, 0.0476, 0.0396]], "relaxed_in": "r²SCAN+rVV10", "starting_structure": "a calculated one from the Materials Project"}, "values": {"band_gap_by_PBE0_in_eV": 3.07}, "notes_on_the_results": {"notes": ["Band gap (PBE0): 3.07 eV, indirect, from the zone-boundary point k = (1, 0, 0) to Γ. The least direct gap is 3.28 eV, at Γ. r²SCAN+rVV10's own gap is 1.88 eV, and its least direct gap is 2.14 eV. Here k is in the reciprocal axes of the conventional cell."]}, "run_times": {"this_calculation": ["PBE0 single point with band energies (18 atoms, 24 k-points, bands at 3 k-points): 33 s on 16 vCPUs (AMD EPYC)."]}}